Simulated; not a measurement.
{"film": "amorphous SiO₂", "guest": "Re", "charge": "+1", "method": "Plane-wave PAW DFT in our DFT code, at Γ, in fixed periodic cells with one added atom of the guest. Many starts were proposed by a learned potential, and r²SCAN found every structure here, with a cutoff of 330 eV, coarse grids and a held total spin. Energies are single points at those structures, with a free spin and the program's search for lower electronic states, in r²SCAN, r²SCAN+rVV10 and PBEsol at 570 eV, and in HSE06 and DD-PBE0 at 510 eV. (The cutoffs are smooth, and the program's warnings quote their upper ends, 10% higher.) Another method may prefer another site, spin or path than r²SCAN's. DD-PBE0 is PBE0 with 1/ε∞ of exact exchange, here 0.47. A full shell with a wide gap was tested for a magnetic state only in r²SCAN. There is no spin–orbit coupling, and no thermal or zero-point term. A cell's highest filled and lowest empty Kohn–Sham levels are given where they lie at the guest, shifted for its images, which can put them outside the gap.", "cells": "The film is modelled by 6 periodic cells, with no surface, which were chosen from 12 for a low energy, a wide gap and few dangling bonds. First the learned potential PET-MAD-S 1.6 quenched them from the melt at a median rate of about 80 K/ps, with springs to keep hot anions from pairing. r²SCAN, in an earlier build of our DFT code, then aged each by keeping whichever of over 100 local disturbances lowered it, and r²SCAN+rVV10 relaxed it to zero stress. This record uses 4 of them.", "check_against_measurements": "This missed its check. In SiO₂, r²SCAN's barriers of Na⁺ and Cu⁺ are 32% and 19% under those from transit times in thermal oxide: 0.66 eV (Stagg, Appl. Phys. Lett., 1977) and 0.93 ± 0.2 eV (Shacham-Diamand et al., J. Electrochem. Soc., 1993, where the charge is our assumption). Ag⁺'s and Cs⁺'s are 56% and 35% under measurements that may include an ion's injection or its release from a trap.", "known_errors": "Cells' barriers scatter by a median 21% of their mean. A missed chain leaves a barrier too high, and a missed site too low. Searched twice as hard from another seed, 11 barriers under 2.8 eV moved by a mean of 7% (37% at worst). Higher ones are usually too high: 11 moved by a mean of 12% (39% at worst), mostly downwards. The RPA, at r²SCAN's structures, differed from 113 full shells' barriers by a mean of 4%, and VASP's r²SCAN from 14 barriers by 1%. In cells four times as large, 9 barriers at charge +1 moved by a mean of 1.4%, and 3 other saddles weren't found again. Real films have rarer and deeper traps, and other defects, than a few small cells do.", "film_alone": {"atoms_in_a_cell": {"O": 72, "Si": 36}, "density_g_per_cm3": 2.24, "r²SCAN_permittivity_at_Γ_as_a_median_of_three_cells": {"static": 3.82, "optical": 2.14}, "gap_at_Γ_eV": {"r²SCAN": 6.39, "r²SCAN+rVV10": 6.27, "PBEsol": 5.66, "HSE06": 7.5, "DD-PBE0": 10.58}}, "definitions": "A cell's barrier is the highest top on the lowest chain of hops found that takes the guest from its lowest site to a site at least 10 Å away, and counts from the lowest site. The search, in r²SCAN, pulled the guest from the low sites in many directions, ran elastic bands between some of them, converged the saddles that mattered, and relaxed to both sides of each. The other methods were run only at the first site and r²SCAN's one or two highest tops, so they can miss their own highest. It's that atom's own barrier, with no field and no other defect. The charge is the whole cell's, and the barrier has no correction for its images. The film's strain energy is that of its atoms as they stand, with the guest taken away, over the untouched film. Its lasting change compares the last site with the first, each emptied and relaxed. Two of the film's atoms count as bonded up to 0.33 Å over their covalent radii's sum, unless both are Si, Ge, B or P and they share two or more N, O or C neighbours. A bond is listed as broken or made only if their distance also changes by over 0.5 Å, and a metal's contacts with metals, Si or Ge aren't listed.", "this_charge's_mean_energy_over_the_stablest_at_mid-gap_eV": {"r²SCAN": 0.03, "HSE06": 0.0}, "mean_barrier_eV": {"r²SCAN": 2.42, "r²SCAN+rVV10": 2.42, "PBEsol": 2.44, "HSE06": 2.4, "DD-PBE0": 2.43}, "methods_spread_percent_of_r²SCAN's": 2, "methods_agree_on_the_cells'_order": false, "rates": {"about": "log₁₀ of the rate a second of such a move, from each method's mean barrier, with an assumed prefactor of 10¹³ a second, no field, and the film and the charge unchanged. An error of 0.2 eV is 1.5 powers of ten at 400 °C.", "100 °C": {"r²SCAN": -19.7, "r²SCAN+rVV10": -19.7, "PBEsol": -20.0, "HSE06": -19.4, "DD-PBE0": -19.8, "r²SCAN's_slowest_and_fastest_cells": [-26.6, -12.9]}, "400 °C": {"r²SCAN": -5.1, "r²SCAN+rVV10": -5.1, "PBEsol": -5.3, "HSE06": -5.0, "DD-PBE0": -5.2, "r²SCAN's_slowest_and_fastest_cells": [-9.0, -1.3]}}, "by_cell": {"cell 1": {"search": "7 paths that a learned potential proposed, 637 pulls (101 of them drawing together atoms of the film that had lost a bond) and 18 bands met 278 sites and 52 converged saddles, in 22,864 force calls, of which the last 7,195 gained little or nothing.", "barrier_eV": {"r²SCAN": 2.93, "r²SCAN+rVV10": 2.93, "PBEsol": 3.09, "HSE06": 2.86, "DD-PBE0": 2.71}, "r²SCAN": {"lowest_site": {"film's_bonds_changed": {"broken": {"Si–O": 3}, "made": {"Si–O": 1}}, "neighbours_Å": "O 1.67, O 1.88, Si 2.37, Si 2.44, O 2.57", "guest's_Bader_charge_e": 0.99, "cell's_moment_μB": 0, "highest_filled_level": {"over_the_film's_valence_edge_eV": 0.85, "share_on_the_guest": 0.69}, "lowest_empty_level": {"over_the_film's_valence_edge_eV": 3.13, "share_on_the_guest": 0.51}, "film's_strain_energy_eV": 13.38, "atoms_within_3.6_Å_of_the_guest_xyz": "O -0.68 -1.35 0.70; O -0.22 1.52 -1.08; Si -0.39 1.24 1.98; Si 2.41 0.00 0.37; O 0.49 -1.34 -2.13; O 2.77 1.25 -0.62; Si -0.47 3.13 -0.84; O -1.65 2.24 1.95; O 3.20 -1.31 -0.19; Si 0.65 -0.28 -3.41; O 0.89 1.80 2.84; O 1.62 0.92 -3.00; O 0.55 -3.46 -0.51; O 3.03 0.29 1.84; O 0.48 3.54 0.44"}, "highest_top": {"distance_from_the_lowest_site_Å": 6.0, "film's_bonds_changed_since_then": {"broken": {"Si–O": 2}, "made": {"Si–O": 3}}, "neighbours_Å": "O 1.88, O 2.21, Si 2.22, O 2.24, O 2.44", "guest's_Bader_charge_e": 0.69, "cell's_moment_μB": 0.0, "guest's_Hirshfeld_moment_μB": 0.02, "highest_filled_level": {"over_the_film's_valence_edge_eV": 1.93, "share_on_the_guest": 0.62}, "lowest_empty_level": {"over_the_film's_valence_edge_eV": 3.31, "share_on_the_guest": 0.69}, "film's_strain_energy_eV": 7.55, "atoms_within_3.6_Å_of_the_guest_xyz": "O -1.18 -1.36 0.53; O 2.01 0.50 0.78; Si -0.87 1.51 1.37; O -1.64 1.51 -0.16; O 1.14 1.92 -0.99; Si 1.53 2.11 0.58; O 2.30 -1.50 -0.58; Si -1.21 -2.82 -0.21; O 0.11 -2.85 -1.15; O 0.27 2.71 1.45; O -0.33 1.29 -2.93; Si 3.23 -0.59 0.38; Si 1.67 -2.67 -1.54; O -2.00 1.60 2.48; Si 0.76 2.41 -2.51"}, "hops": [{"top_eV": 1.82, "top_is": "the highest point of a pull or a band, as no saddle converged", "neighbours_at_the_top_Å": "O 1.68, O 2.24, O 2.33, Si 2.44, Si 2.45, O 2.50", "next_site_eV": 0.69, "neighbours_there_Å": "O 1.63, O 2.10, Si 2.41, Si 2.46, O 2.63", "guest_moves_Å": 1.6, "film's_largest_move_Å": 2.5}, {"top_eV": 2.93, "neighbours_at_the_top_Å": "O 1.69, O 2.09, O 2.29, Si 2.44", "next_site_eV": 1.42, "neighbours_there_Å": "O 1.75, O 2.12, O 2.17, Si 2.42", "guest_moves_Å": 1.0, "film's_largest_move_Å": 1.9}, {"top_eV": 2.63, "neighbours_at_the_top_Å": "O 2.07, O 2.10, O 2.10", "next_site_eV": 2.01, "neighbours_there_Å": "O 1.91, O 2.23, O 2.28, Si 2.29, O 2.37, O 2.58", "guest_moves_Å": 3.8, "film's_largest_move_Å": 0.9, "lesser_sites_passed": 5}, {"top_eV": 2.93, "neighbours_at_the_top_Å": "O 1.88, O 2.21, Si 2.22, O 2.24, O 2.44", "next_site_eV": 1.36, "neighbours_there_Å": "O 1.79, O 2.12, O 2.23, Si 2.40", "guest_moves_Å": 2.0, "film's_largest_move_Å": 0.8, "lesser_sites_passed": 2}, {"top_eV": 1.86, "top_is": "the highest point of a pull or a band, as no saddle converged", "neighbours_at_the_top_Å": "O 1.90, O 2.12, O 2.40, Si 2.42", "next_site_eV": 1.32, "neighbours_there_Å": "O 1.87, O 2.02, O 2.21, Si 2.31", "guest_moves_Å": 1.2, "film's_largest_move_Å": 0.6}, {"top_eV": 1.88, "neighbours_at_the_top_Å": "O 1.93, O 2.12, O 2.24", "next_site_eV": 0.83, "neighbours_there_Å": "O 1.83, O 2.14, O 2.26, Si 2.35", "guest_moves_Å": 2.4, "film's_largest_move_Å": 1.6, "lesser_sites_passed": 3}], "film's_bonds_changed_at_the_end": {"broken": {"Si–O": 2}, "made": {"Si–O": 3}}, "lasting_change_in_the_film_eV": 0.0}}, "cell 2": {"search": "294 pulls and 16 bands met 121 sites and 23 converged saddles, in 9,136 force calls, of which the last 3,935 gained little or nothing.", "barrier_eV": {"r²SCAN": 2.07, "r²SCAN+rVV10": 2.11, "PBEsol": 1.91, "HSE06": 1.99, "DD-PBE0": 2.16}, "r²SCAN": {"lowest_site": {"film's_bonds_changed": {"broken": {"Si–O": 1}}, "neighbours_Å": "O 1.89, O 2.37, Si 2.53, O 2.65, O 2.70", "guest's_Bader_charge_e": 1.06, "cell's_moment_μB": 4.0, "guest's_Hirshfeld_moment_μB": 3.4, "highest_filled_level": {"over_the_film's_valence_edge_eV": 0.69, "share_on_the_guest": 0.63}, "lowest_empty_level": {"over_the_film's_valence_edge_eV": 3.05, "share_on_the_guest": 0.77}, "film's_strain_energy_eV": 5.45, "atoms_within_3.6_Å_of_the_guest_xyz": "O -0.60 -0.60 -1.69; O 1.06 0.03 2.12; Si -1.49 1.91 -0.73; O -1.01 -2.17 1.14; O 2.12 0.15 -1.66; O -0.87 1.65 2.70; O 1.50 -2.45 1.60; O -2.79 1.19 -1.36; Si -0.94 -1.87 -2.64; O -2.04 2.64 0.63; O 2.06 2.63 -0.79; Si 2.20 -1.22 2.36; Si 0.16 0.68 3.42; Si 2.29 1.72 -2.10; O -0.88 2.96 -1.82"}, "highest_top": {"distance_from_the_lowest_site_Å": 8.9, "film's_bonds_changed_since_then": {"broken": {"Si–O": 1}, "made": {"Si–O": 1}}, "neighbours_Å": "O 1.90, O 2.31, Si 2.39, O 2.50, O 2.75", "guest's_Bader_charge_e": 0.75, "cell's_moment_μB": 4.0, "guest's_Hirshfeld_moment_μB": 3.38, "highest_filled_level": {"over_the_film's_valence_edge_eV": 0.91, "share_on_the_guest": 0.63}, "lowest_empty_level": {"over_the_film's_valence_edge_eV": 2.71, "share_on_the_guest": 0.78}, "film's_strain_energy_eV": 5.96, "atoms_within_3.6_Å_of_the_guest_xyz": "O -0.55 -1.79 0.32; O 2.11 0.59 -0.73; Si -1.89 -0.46 -1.39; O 1.75 -0.27 1.76; O 0.59 2.54 -0.88; Si 2.93 0.28 0.72; Si 1.73 1.83 -1.84; Si -1.30 -2.29 1.69; O -1.49 -1.71 -2.31; O -0.34 -1.64 2.82; O -1.35 2.95 0.83; O -3.23 -0.78 -0.53; O -2.24 0.70 -2.41; Si 1.27 -1.52 2.83; O 1.03 1.29 -3.18"}, "hops": [{"top_eV": 1.8, "neighbours_at_the_top_Å": "O 2.12, O 2.26, O 2.37, Si 2.67, O 2.71", "next_site_eV": 0.19, "neighbours_there_Å": "O 1.89, O 2.20, Si 2.42", "guest_moves_Å": 2.3, "film's_largest_move_Å": 1.0, "lesser_sites_passed": 2}, {"top_eV": 1.89, "neighbours_at_the_top_Å": "O 2.08, O 2.30, O 2.31", "next_site_eV": 1.47, "neighbours_there_Å": "O 2.06, O 2.06", "guest_moves_Å": 2.2, "film's_largest_move_Å": 0.9}, {"top_eV": 1.95, "neighbours_at_the_top_Å": "O 2.18, O 2.25, O 2.74, O 2.75", "next_site_eV": 1.09, "neighbours_there_Å": "O 1.90, Si 2.41, O 2.48", "guest_moves_Å": 2.6, "film's_largest_move_Å": 1.0, "lesser_sites_passed": 1}, {"top_eV": 2.03, "neighbours_at_the_top_Å": "O 2.15, O 2.23, O 2.46, Si 2.63", "next_site_eV": 1.09, "neighbours_there_Å": "O 2.05, O 2.09, O 2.67", "guest_moves_Å": 3.3, "film's_largest_move_Å": 1.0, "lesser_sites_passed": 1}, {"top_eV": 1.6, "neighbours_at_the_top_Å": "O 2.08, O 2.27, O 2.70", "next_site_eV": 1.0, "neighbours_there_Å": "O 2.03, O 2.15, Si 2.45", "guest_moves_Å": 2.4, "film's_largest_move_Å": 0.3, "lesser_sites_passed": 2}, {"top_eV": 2.07, "neighbours_at_the_top_Å": "O 1.90, O 2.31, Si 2.39, O 2.50, O 2.75", "next_site_eV": 1.79, "neighbours_there_Å": "O 2.08, O 2.15, Si 2.46, O 2.71", "guest_moves_Å": 4.8, "film's_largest_move_Å": 0.8, "lesser_sites_passed": 4}], "film's_bonds_changed_at_the_end": {"made": {"Si–O": 1}}, "lasting_change_in_the_film_eV": 0.0}}, "cell 3": {"search": "14 paths that a learned potential proposed, 238 pulls (23 of them drawing together atoms of the film that had lost a bond) and 13 bands met 158 sites and 51 converged saddles, in 11,311 force calls, of which the last 3,748 gained little or nothing.", "barrier_eV": {"r²SCAN": 2.76, "r²SCAN+rVV10": 2.78, "PBEsol": 2.68, "HSE06": 2.76, "DD-PBE0": 2.9}, "r²SCAN": {"lowest_site": {"film's_bonds_changed": {"broken": {"Si–O": 1}}, "neighbours_Å": "O 1.93, O 2.17, O 2.21, O 2.26, Si 2.34", "guest's_Bader_charge_e": 0.73, "cell's_moment_μB": 2.0, "guest's_Hirshfeld_moment_μB": 1.59, "highest_filled_level": {"over_the_film's_valence_edge_eV": 1.99, "share_on_the_guest": 0.73}, "lowest_empty_level": {"over_the_film's_valence_edge_eV": 3.65, "share_on_the_guest": 0.72}, "film's_strain_energy_eV": 5.58, "atoms_within_3.6_Å_of_the_guest_xyz": "O -1.21 1.04 -1.08; O 1.88 0.26 -1.04; O -1.95 0.05 1.03; O 0.64 -1.98 0.87; Si 0.55 2.08 0.93; Si -2.62 0.72 -0.36; O -1.25 -1.80 -2.09; O 1.83 2.65 0.05; Si -0.53 -2.51 1.98; Si 2.42 -1.09 -1.87; Si 2.32 1.90 -1.27; O -0.89 -1.26 2.93; O 0.99 1.96 2.49; O -0.60 3.22 0.69; Si -2.00 -0.09 2.69; O 1.25 -1.64 -2.83; Si 1.71 -3.07 0.13; O 2.76 -2.15 -0.69; O -3.37 -0.45 -1.18"}, "highest_top": {"distance_from_the_lowest_site_Å": 9.7, "film's_bonds_changed_since_then": {"made": {"Si–O": 1}}, "neighbours_Å": "O 2.08, O 2.11, O 2.12, Si 2.38, Si 2.40, O 2.51, O 2.59", "guest's_Bader_charge_e": 0.65, "cell's_moment_μB": 2.0, "guest's_Hirshfeld_moment_μB": 1.74, "highest_filled_level": {"over_the_film's_valence_edge_eV": 1.56, "share_on_the_guest": 0.59}, "lowest_empty_level": {"over_the_film's_valence_edge_eV": 3.64, "share_on_the_guest": 0.74}, "film's_strain_energy_eV": 2.2, "atoms_within_3.6_Å_of_the_guest_xyz": "O 0.44 1.38 1.50; O 2.03 0.41 -0.40; O 0.41 -1.34 -1.59; Si 1.92 -1.27 -0.60; Si 1.46 1.90 0.12; O -1.77 0.28 1.76; O -2.04 -1.58 0.09; Si -0.75 1.24 2.61; O -1.04 0.62 -2.86; Si -0.13 -0.71 -3.04; O 2.18 -2.27 0.65; Si -2.65 -1.09 1.53; O 1.27 3.00 -1.04; O 0.37 -2.32 2.61"}, "hops": [{"top_eV": 2.74, "neighbours_at_the_top_Å": "O 2.04, O 2.05, O 2.09, Si 2.25, O 2.71", "next_site_eV": 1.22, "neighbours_there_Å": "O 1.83, O 2.34, Si 2.54", "guest_moves_Å": 4.4, "film's_largest_move_Å": 1.2, "lesser_sites_passed": 3}, {"top_eV": 2.25, "neighbours_at_the_top_Å": "O 1.92, O 2.09, O 2.37", "next_site_eV": 1.76, "neighbours_there_Å": "O 1.84, O 2.15, O 2.36, Si 2.44", "guest_moves_Å": 2.2, "film's_largest_move_Å": 1.4, "lesser_sites_passed": 2}, {"top_eV": 2.04, "neighbours_at_the_top_Å": "O 2.13, O 2.25, O 2.49, Si 2.50", "next_site_eV": 1.24, "neighbours_there_Å": "O 1.82, O 2.18, O 2.25, Si 2.31", "guest_moves_Å": 2.6, "film's_largest_move_Å": 1.2, "lesser_sites_passed": 4}, {"top_eV": 2.65, "neighbours_at_the_top_Å": "O 2.04, O 2.09, O 2.20", "next_site_eV": 1.22, "neighbours_there_Å": "O 2.16, O 2.19", "guest_moves_Å": 4.4, "film's_largest_move_Å": 1.2, "lesser_sites_passed": 4}, {"top_eV": 2.13, "top_is": "the highest point of a pull or a band, as no saddle converged", "neighbours_at_the_top_Å": "O 2.14, O 2.19, O 2.25, Si 2.54", "next_site_eV": 1.27, "neighbours_there_Å": "O 1.89, O 2.23, O 2.25, Si 2.38", "guest_moves_Å": 4.7, "film's_largest_move_Å": 0.9, "lesser_sites_passed": 3}, {"top_eV": 2.76, "neighbours_at_the_top_Å": "O 2.08, O 2.11, O 2.12, Si 2.38, Si 2.40, O 2.51, O 2.59", "next_site_eV": 1.28, "neighbours_there_Å": "O 1.90, O 2.18, O 2.18, O 2.22, Si 2.30", "guest_moves_Å": 1.4, "film's_largest_move_Å": 1.2, "lesser_sites_passed": 2}], "film's_bonds_changed_at_the_end": {"broken": {"Si–O": 1}, "made": {"Si–O": 1}}, "lasting_change_in_the_film_eV": 0.0}}, "cell 4": {"search": "391 pulls and 16 bands met 141 sites and 45 converged saddles, in 11,590 force calls, of which the last 4,370 gained little or nothing.", "barrier_eV": {"r²SCAN": 1.92, "r²SCAN+rVV10": 1.87, "PBEsol": 2.1, "HSE06": 1.98, "DD-PBE0": 1.96}, "r²SCAN": {"lowest_site": {"film's_bonds_changed": {"broken": {"Si–O": 1}}, "neighbours_Å": "O 1.87, O 2.21, O 2.40, Si 2.43", "guest's_Bader_charge_e": 0.95, "cell's_moment_μB": 4.0, "guest's_Hirshfeld_moment_μB": 3.28, "highest_filled_level": {"over_the_film's_valence_edge_eV": 0.91, "share_on_the_guest": 0.6}, "lowest_empty_level": {"over_the_film's_valence_edge_eV": 3.03, "share_on_the_guest": 0.77}, "film's_strain_energy_eV": 5.57, "atoms_within_3.6_Å_of_the_guest_xyz": "O 0.89 1.39 -0.87; O -0.86 -0.86 1.85; O 1.53 -0.11 1.84; Si 0.28 -1.20 -2.10; O -2.25 1.38 -1.32; Si 0.37 -0.47 2.92; O -2.63 0.92 1.25; Si -2.51 -0.55 1.93; O 1.85 -1.66 -2.06; Si 0.67 2.61 -1.92; O 0.28 -0.27 -3.44; O -0.80 -2.36 -2.40"}, "highest_top": {"distance_from_the_lowest_site_Å": 6.1, "film's_bonds_changed_since_then": {"made": {"Si–O": 1}}, "neighbours_Å": "O 2.06, O 2.35, O 2.54, O 2.54", "guest's_Bader_charge_e": 0.87, "cell's_moment_μB": 4.0, "guest's_Hirshfeld_moment_μB": 3.51, "highest_filled_level": {"over_the_film's_valence_edge_eV": 1.78, "share_on_the_guest": 0.61}, "lowest_empty_level": {"over_the_film's_valence_edge_eV": 3.75, "share_on_the_guest": 0.75}, "film's_strain_energy_eV": 1.81, "atoms_within_3.6_Å_of_the_guest_xyz": "O -1.94 0.59 -0.32; O 2.12 -0.59 0.82; O -0.76 -2.39 -0.35; O 2.02 0.62 -1.41; Si -1.74 0.74 -2.06; Si 2.80 0.72 0.03; Si -2.72 0.09 1.10; O -1.77 0.78 2.22; O 1.57 -1.96 -1.64; O -2.70 -1.53 1.10; O -2.02 -0.78 -2.52; Si 0.27 -2.97 -1.52; Si 2.32 -0.71 -2.38; O 2.65 1.99 1.00; O -0.70 1.38 -3.15"}, "hops": [{"top_eV": 1.58, "top_is": "the highest point of a pull or a band, as no saddle converged", "neighbours_at_the_top_Å": "O 1.97, O 2.17, O 2.67, O 2.74", "next_site_eV": 0.4, "neighbours_there_Å": "O 1.88, O 2.27, Si 2.45, O 2.59", "guest_moves_Å": 1.4, "film's_largest_move_Å": 1.9}, {"top_eV": 1.78, "neighbours_at_the_top_Å": "O 2.14, O 2.36, O 2.57, O 2.61", "next_site_eV": 1.22, "neighbours_there_Å": "O 2.03, O 2.18, Si 2.47, O 2.66", "guest_moves_Å": 1.8, "film's_largest_move_Å": 1.0, "lesser_sites_passed": 2}, {"top_eV": 1.82, "neighbours_at_the_top_Å": "O 2.10, O 2.35, O 2.51", "next_site_eV": 1.12, "neighbours_there_Å": "O 2.04, O 2.08, O 2.77", "guest_moves_Å": 2.8, "film's_largest_move_Å": 0.5, "lesser_sites_passed": 4}, {"top_eV": 1.92, "neighbours_at_the_top_Å": "O 2.06, O 2.35, O 2.54, O 2.54", "next_site_eV": 0.67, "neighbours_there_Å": "O 1.89, O 2.16, Si 2.45", "guest_moves_Å": 3.3, "film's_largest_move_Å": 1.1, "lesser_sites_passed": 2}, {"top_eV": 1.86, "neighbours_at_the_top_Å": "O 2.09, O 2.31, O 2.73", "next_site_eV": 1.21, "neighbours_there_Å": "O 2.12, O 2.23, Si 2.46, O 2.52", "guest_moves_Å": 1.7, "film's_largest_move_Å": 1.2}, {"top_eV": 1.01, "neighbours_at_the_top_Å": "O 2.26, O 2.60", "next_site_eV": 0.21, "neighbours_there_Å": "O 1.93, O 2.24, Si 2.43, O 2.50, O 2.50", "guest_moves_Å": 5.3, "film's_largest_move_Å": 1.0, "lesser_sites_passed": 4}], "film's_bonds_changed_at_the_end": {"broken": {"Si–O": 1}, "made": {"Si–O": 1}}, "lasting_change_in_the_film_eV": 0.0}}}, "doubts": ["Some of these results are doubtful; see the notes after them."], "notes_on_the_results": {"doubts": ["At the highest top in cell 1, the state in DD-PBE0 has a moment of about 2 μB, but the structure was found with 0.", "In the single step over the highest top in cell 1, one of the film's atoms moves 0.8 Å, and the guest only 0.3 Å. That may be what frees the guest, or a lower chain may avoid it."]}, "run_times": ["further relaxations at one charge, in r²SCAN at the searches' cutoff, in our DFT code, 4 runs (109 atoms): 117 to 353 s each on one H100.", "a stretch of the search for hops, in r²SCAN at the searches' cutoff, in our DFT code, 6 runs (109 atoms): 377 to 3,189 s each on one H100.", "searches for saddles and their ends with a learned potential, and not DFT, 4 runs (109 atoms): 432 to 522 s each on one shared H100.", "saddles from proposed paths, in r²SCAN at the searches' cutoff, in our DFT code, 2 runs (109 atoms): 289 to 1,337 s each on one H100.", "single points in r²SCAN, with the search for lower states, in our DFT code, 12 runs (108 to 109 atoms): 264 to 2,360 s each on 8 vCPUs (AMD EPYC 9755).", "single points in r²SCAN, then r²SCAN+rVV10, then PBEsol, with the search for lower states, in our DFT code, 12 runs (109 atoms): 229 to 1,003 s each on 8 vCPUs (AMD EPYC 9755).", "single points in HSE06, then DD-PBE0, with the search for lower states, in our DFT code, 12 runs (109 atoms): 28 to 94 s each on one H100.", "relaxations of the film with the guest taken out, in r²SCAN at the searches' cutoff, in our DFT code, 4 runs (108 atoms): 236 to 339 s each on 4 vCPUs (AMD EPYC 9755).", "bands that could complete a lower chain, in r²SCAN at the searches' cutoff, in our DFT code, 2 runs (109 atoms): 96 to 190 s each on one H100."]}